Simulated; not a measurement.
{"formula": "Cu3Mg(OH)6Cl2", "space_group": "P-3m1", "property": "relaxed structure and ground state", "method": {"name": "BEEF-vdW", "program": "VASP 6.6.1", "in_general": "The crystal is relaxed with density functional theory in VASP, a plane-wave PAW code, using BEEF-vdW, a nonlocal van der Waals functional that was trained on molecules, solids and surfaces, with spin. DFT starts from a learned potential's guess (PET-MAD or PET-OMat) where that lies near the starting structure, and from the starting structure too where the guess goes far. A few collinear magnetic orders are tried wherever a moment survives, and the relaxation keeps the starting symmetry unless such an order lowers it. All this is at 0 K, for perfectly ordered crystals, without zero-point energy, spin–orbit coupling or a Hubbard U. VASP gives the energies, forces and stresses, and our own optimiser moves the atoms and the cell, with the stress corrected for the finite cutoff."}, "caution": "Some of these results are doubtful; see the notes after them.", "structure": {"cell": {"a": 6.379, "c": 5.901}, "sites": [["Cu", "3e", 0.5, 0, 0], ["Mg", "1a", 0, 0, 0], ["O", "6i", 0.175, 0.825, 0.1542], ["H", "6i", 0.1988, 0.8012, 0.3129], ["Cl", "2d", "1/3", "2/3", 0.6248]], "relaxed_in": "BEEF-vdW", "starting_structure": "a measured one from the Crystallography Open Database", "before_relaxation": {"space_group": "P-3m1", "cell": {"a": 6.273, "c": 5.747}, "sites": [["Cu", "3e", 0.5, 0, 0], ["Mg", "1a", 0, 0, 0], ["O", "6i", 0.1759, 0.8241, 0.1558], ["H", "6i", 0.203, 0.797, 0.283], ["Cl", "2d", "1/3", "2/3", 0.6364]]}}, "values": {"volume_Å3_per_atom": 11.55, "density_g_per_cm3": 3.1, "formation_energy_eV_per_atom": -1.026, "band_gap_eV": 0.53, "least_direct_gap_eV": 0.81, "magnetic_order": "ferromagnetic", "net_spin_moment_μB_per_formula_unit": 3.0, "largest_atomic_spin_moment_μB": 0.63}, "measured": ["Measured at 293 K: a = 6.273 Å and c = 5.747 Å (Malcherek and Schlüter, Acta Crystallographica B, 2007; COD 2102738). The relaxed volume is 6.2% larger. In the measured cell, the relaxed fractional coordinates put every atom but H within 0.07 Å of its measured place, and every H within 0.18 Å. A measured place of H is often rough, above all where it was found with X-rays, which hardly see H and put it too near the atom that it is bonded to."], "notes_on_the_results": {"notes": ["Relaxed Cu₃Mg(OH)₆Cl₂: space group P-3m1, 18 atoms in the primitive cell, 11.55 Å³ per atom, 3.10 g/cm³", "Neighbours: Cu has 4 O at 2.01 Å and 2 Cl at 2.88 Å [CuO₄Cl₂ octahedron, uneven bonds, angles 82 to 98°]. Mg has 6 O at 2.14 Å. O has 1 H at 0.97 Å, 2 Cu at 2.01 Å and 1 Mg at 2.14 Å. H has 1 O at 0.97 Å, and faces 1 Cl at 2.37 Å (O–H···Cl 157°). Cl has 3 H at 2.37 Å on other atoms and 3 Cu at 2.88 Å. The shortest Cu–Cu distance is 3.19 Å and Cu–Mg 3.19 Å.", "The strongest bonds, judged by their lengths, form layers, and the shortest contact between those is H–Cl at 2.37 Å. Between atoms other than H it is O–Cl at 3.28 Å.", "DFT ends in this structure both from the starting structure and from a learned potential's guess.", "Formation energy: −1.026 eV per atom, from fcc Cu (space group Fm-3m), hcp Mg (space group P6_3/mmc), O₂ molecules, H₂ molecules and Cl₂ molecules.", "Magnetism: undecided, since the lowest states are too close to rank with confidence. One has opposed spins and no net moment, and the results here are for another, which is ferromagnetic, with a net moment of 3.00 μB per formula unit (μ₀M = 0.168 T). The moments within atomic spheres, whose radii are about 0.4 of each atom's shortest bond and so grow with it, are Cu 0.63, O 0.08 μB.", "No state is clearly lower than this one, of those found from eight collinear starts. On the structure relaxed from parallel spins, rougher runs with fewer k-points give the states these energies in meV per Cu, by the share of Cu–Cu pairs that are opposed: 1/3 at 3.19 Å, 2/3 at 5.52 Å and none at 5.90 Å, −2.3; 2/3 at 3.19 Å, 1/3 at 5.52 Å and none at 5.90 Å, −1.0; parallel, 0; 2/3 at 3.19 Å, 1/3 at 5.52 Å and all at 5.90 Å, +1.4. With each relaxed and with the full k-points, the best other state lies 0.8 meV per Cu lower. That is within these runs' error, and here parallel spins are shown. The gap depends on the order: in BEEF-vdW and on the same k-points, the other state, with opposed spins and no net moment, has a gap that is 0.24 eV wider. The list leaves out further states, from +2.3 up.", "Band gap (BEEF-vdW): 0.53 eV, from the top of the valence bands at Γ in the majority spin to the bottom of the conduction bands at M in the other. The least direct gap within one spin is 0.81 eV, at M."]}, "run_times": {"this_calculation": ["VASP, BEEF-vdW single point, 12 runs: from 40 s (18 atoms, 48 k-points, spin-polarised, light settings) to 4.6 min (36 atoms, 24 k-points, spin-polarised, light settings) on 32 vCPUs, summing to 23 min.", "The learned potential PET-OMat, finite-difference Hessian to precondition DFT's relaxation, 5 runs: from 9 s (18 atoms) to 15 s (36 atoms) on 4 vCPUs (AMD EPYC), summing to 55 s.", "VASP, BEEF-vdW relaxation, 5 runs (spin-polarised): from 3.4 min (18 atoms, 5×5×5 k-mesh, 3 steps) to 36 min (36 atoms, 72 k-points, 4 steps) on 32 vCPUs, summing to 56 min.", "VASP, BEEF-vdW single point with band energies (18 atoms, 144 k-points, bands at 164 k-points, spin-polarised): 4.7 min on 32 vCPUs (Intel Xeon).", "Together these used 44 vCPU-hours."]}}